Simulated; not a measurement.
{"formula": "MnInTiSe3", "space_group": "P2_1/m", "property": "Bader charges", "method": {"name": "r²SCAN, with Bader's analysis of the density", "program": "our DFT code", "known_error": "In our tests on over 100 crystals, our DFT code's and VASP's mean charges of an element differed by 0.01 e in the median, and by about 0.3 e at most, in perchlorates, where our DFT code's match a calculation with all the electrons."}, "notes": ["A Bader charge is not an oxidation state: in a salt it's usually smaller, and in an alloy it also counts how the atoms share the space.", "Our own script averages the atoms' charges, and gives any maximum of the density on a bond between two like atoms of a non-metal or metalloid to those atoms.", "The remaining notes are on the crystal's structure and ground state.", "r²SCAN can choose the wrong magnetic order, or give one to a crystal that really has none."], "caution": "The crystal's structure or ground state is in some doubt; see the notes after the results.", "values": {"mean_charges_e": {"Mn": 0.99, "In": 0.68, "Ti": 1.59, "Se": -1.08}, "mean_basin_volumes_Å3": {"Mn": 12.9, "In": 27.1, "Ti": 11.0, "Se": 29.8}}, "structure": {"cell": {"a": 3.824, "b": 10.267, "c": 7.362, "beta": 103.68}, "sites": [["Mn", "2e", 0.4971, 0.25, 0.9081], ["In", "2e", 0.7788, 0.25, 0.4859], ["Ti", "2a", 0, 0, 0], ["Se", "2e", 0.0904, 0.25, 0.1296], ["Se", "4f", 0.3709, 0.0388, 0.7497]], "relaxed_in": "r²SCAN", "starting_structure": "a calculated one from the Alexandria database"}, "ground_state": {"method": "r²SCAN", "program": "our DFT code", "energy_above_hull_meV_per_atom": 86, "magnetic_order": "antiferromagnetic"}, "notes_on_the_results": {"notes": ["The remaining notes are on the crystal's structure and ground state.", "The crystal's relaxation began in space group Cmcm with 12 atoms in the primitive cell, and didn't keep that symmetry.", "Without a U, the gap in r²SCAN of a compound with moments on an open d shell can be several times too narrow."]}, "run_times": {"this_property": ["Our DFT code, r²SCAN single point with Bader charges (24 atoms, 240 k-points, spin-polarised): 4.7 min on 16 vCPUs (AMD EPYC)."]}}